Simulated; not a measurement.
{"formula": "Cs3Ca2PuCl9", "space_group": "P-3m1", "property": "Bader charges", "method": {"name": "r²SCAN+U (U = 1 eV on Pu), with Bader's analysis of the density", "program": "our DFT code", "known_error": "In our tests on over 100 crystals, our DFT code's and VASP's mean charges of an element differed by 0.01 e in the median, and by about 0.3 e at most, in perchlorates, where our DFT code's match a calculation with all the electrons."}, "notes": ["A Bader charge is not an oxidation state: in a salt it's usually smaller, and in an alloy it also counts how the atoms share the space.", "Our own script averages the atoms' charges, and gives any maximum of the density on a bond between two like atoms of a non-metal or metalloid to those atoms.", "The values leave out spin–orbit coupling.", "The remaining notes are on the crystal's structure and ground state.", "In our tests, r²SCAN+U put plutonium's dihalides, Pu₂Cl₅ and Pu₂Br₅ 40 to 110 meV per atom below mixtures of the metal and the trihalide. That is doubtful, since a study of the phase diagram of Pu and PuCl₃ found no lower chloride (Los Alamos report LADC-5728).", "With spin–orbit coupling a gap in r²SCAN+U is usually too narrow, so it needn't be nearer the real one than the gap without.", "r²SCAN+U can choose the wrong magnetic order, or give one to a crystal that really has none."], "caution": "The crystal's structure or ground state is in some doubt; see the notes after the results.", "structure": {"cell": {"a": 7.769, "c": 9.509}, "sites": [["Cs", "1a", 0, 0, 0], ["Cs", "2d", "1/3", "2/3", 0.332], ["Ca", "2d", "1/3", "2/3", 0.8397], ["Pu", "1b", 0, 0, 0.5], ["Cl", "3e", 0.5, 0, 0], ["Cl", "6i", 0.1712, 0.8288, 0.6726]], "relaxed_in": "r²SCAN+U (U = 1 eV on Pu)", "starting_structure": "a calculated one from the Alexandria database"}, "values": {"mean_charges_e": {"Cs": 0.89, "Ca": 1.59, "Pu": 1.58, "Cl": -0.83}, "mean_basin_volumes_Å3": {"Cs": 41.3, "Ca": 12.8, "Pu": 23.3, "Cl": 35.7}}, "ground_state": {"method": "r²SCAN+U", "program": "our DFT code", "energy_above_hull_meV_per_atom": 4, "magnetic_order": "ferromagnetic", "kind_of_order_is_decided_in_this_method": false}, "notes_on_the_results": {"notes": ["The remaining notes are on the crystal's structure and ground state.", "The lowest calculated mixture of competing phases rests on the fitted energy of Pu, with which that metal's compounds can be off by 1 eV for each of its atoms. Alloys and other metal-rich compounds of Pu are left out in r²SCAN+U, and one of them might lower the mixture.", "The ground state's moments on plutonium are the spins alone, without the orbital moments that spin–orbit coupling brings. The real moments on plutonium, and their order, may be quite different, or they may vanish.", "The magnetic order is undecided, since the lowest states are too close to rank with confidence. The spins lie 7.8 Å or more apart and hardly couple, so they would be paramagnetic at all but the lowest temperatures."]}, "run_times": {"this_property": ["Our DFT code, r²SCAN+U single point with Bader charges (15 atoms, 100 k-points, spin-polarised): 46 s on 16 vCPUs (Intel Xeon)."]}}